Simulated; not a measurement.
{"formula": "Fe2SnBr8", "space_group": "C2/m", "property": "Mössbauer parameters", "of": {"nucleus": "119Sn"}, "method": {"name": "r²SCAN+rVV10", "program": "dft", "known_error": "In our tests its isomer shifts missed 27 measured ones by 0.12 mm/s on average, and its splittings were typically a quarter off, and too large for tin(II)."}, "notes": ["The parameters are for atoms at rest. Velocities are for the γ ray of 23.87 keV. They are calculated without the U, on the structure and in the magnetic order that r²SCAN+U+rVV10 gave. The splitting has the sign of eQVzz, for the excited level's tabulated quadrupole moment Q of −132 mb (Stone, IAEA, INDC(NDS)-0833, 2021).", "The hyperfine field rests on the calculated magnetic order, leaves out its orbital and dipolar parts, and isn't given as a value. At Sb in Pd₂MnSb it was 15% too large (Phys. Rev. C 13, OSTI 7362589).", "The isomer shift is against CaSnO₃ or SnO₂, from the density at the nucleus by a straight line that is fitted to the measured shifts of 27 sites. How well it ranks similar crystals hasn't been tested.", "Spin–orbit coupling is left out, which can move the gradients at and beside Sn. In our tests it moved some heavy elements' by next to nothing, and Bi's in Bi₂Se₃ by over half.", "The gradients are those of the magnetic state, whose order, uneven filling of the orbitals or slight distortion can give a site a gradient or an asymmetry that the structure's symmetry forbids.", "The remaining notes are on the crystal's structure and ground state.", "In our tests on five chlorides and bromides, the gap in r²SCAN with a U was up to 1.5 eV too narrow.", "r²SCAN+U+rVV10 can choose the wrong magnetic order, or give one to a crystal that really has none."], "values": {"sites": {"Sn": {"isomer_shift_mm_per_s": 3.98, "quadrupole_splitting_mm_per_s": 0.2, "Vzz_1e21_V_per_m2": -2.24, "asymmetry": 0.77, "Vzz_axis": "at 75° to its shortest bond (to Br)", "contact_hyperfine_field_T": null}}}, "structure": {"cell": {"a": 13.889, "b": 7.886, "c": 6.655, "beta": 96.85}, "sites": [["Fe", "4i", 0.185, 0, 0.6314], ["Sn", "2a", 0, 0, 0], ["Br", "4i", 0.182, 0, 0.2743], ["Br", "4i", 0.3458, 0, 0.7662], ["Br", "8j", 0.0961, 0.2342, 0.7418]], "relaxed_in": "r²SCAN+U+rVV10 (U = 2.5 eV on Fe)", "starting_structure": "a calculated one, made by putting other elements into a structure from the Materials Project or the Crystallography Open Database and relaxing it with the learned potential PET-OMat"}, "ground_state": {"method": "r²SCAN+U+rVV10", "program": "dft", "energy_above_hull_meV_per_atom": 137, "magnetic_order": "antiferromagnetic"}, "notes_on_the_results": {"notes": ["At Sn the calculation gives a contact hyperfine field of zero.", "By Löwdin's projections, Sn's valence shell holds 1.91 s and 1.47 p electrons, of which the p orbital along the axis of Vzz holds 0.52 electrons, and the two across it 0.48 each on average. These counts move charge from anions to cations, so they compare only between sites with like neighbours, and to about 0.03 electron. In our tests an imbalance of under 0.2 electron followed the gradient poorly. In a few test crystals an s electron was worth about +3.6 mm/s of shift, and a p electron −0.4."]}, "run_times": {"this_property": ["r²SCAN+rVV10 single point (11 atoms, 30 k-points, spin-polarised): 22 s on 4 vCPUs (Intel Xeon).", "r²SCAN+rVV10 single point (11 atoms, 120 k-points, spin-polarised): 21 s on 16 vCPUs (Intel Xeon).", "r²SCAN+rVV10 single point with electric field gradients (11 atoms, 120 k-points, spin-polarised): 68 s on 16 vCPUs (Intel Xeon).", "r²SCAN+rVV10 single point (11 atoms, 120 k-points, spin-polarised): 62 s on 16 vCPUs (Intel Xeon).", "Together these used 42 vCPU-minutes."]}}